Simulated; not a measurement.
{"reaction": "ZnEt2 + H2O → ZnEt(OH) + C2H6", "what": "Exchange of Et in diethylzinc (DEZ) with H2O, in the gas", "ligands": {"Et": "ethyl", "OH": "hydroxo"}, "about": "Each species is calculated as one uncharged molecule in vacuum, in its lowest form found, whatever its form in a real solid, liquid or vapour. Molecules are chosen to fill series, and some have never been made.", "series": ["Exchange of Et in MEt2 with H2O, in the gas", "Exchange of X in ZnX2 with H2O, in the gas", "Exchange of Et in ZnEt2 with a co-reactant, in the gas"], "method": {"program": "The DFT code, in Gaussian basis sets, with all electrons and scalar relativity (X2C).", "structures": "Shapes, conformers and spins were searched with the learned potential OrbMol-v2. The lowest few of each spin were then relaxed in PBE0-D3(BJ), which also gave the harmonic vibrations. That used x2c-TZVPPall on C and H, and the energies' basis on other atoms.", "energies": "Single points on those structures, each with a search for lower electronic states, in x2c-TZVPPall (quadruple zeta from K on) with added diffuse functions, and with no counterpoise correction. Open shells are unrestricted, and so is a singlet where that lowers it. Each species has the spin that is lowest in ωB97M-V, which is the main method. ωB97M(2) is a double hybrid.", "CCSD(T)": "On restricted Hartree–Fock orbitals, in x2c-TZVPPall, plus MP2's change on going to x2c-QZVPPall with added diffuse functions. Hf to Hg instead have cc-pwCVTZ-PP and cc-pwCVQZ-PP, with core potentials. The valence is correlated, with any shells just under it, and the rest is frozen. It isn't extrapolated to a complete basis.", "thermal_terms": "An ideal gas at 1 bar, of rigid rotors with PBE0-D3(BJ)'s unscaled harmonic vibrations. The entropy of modes under about 100 cm⁻¹ is damped by Grimme's formula. Only one conformer counts, so entropies and free energies of floppy molecules are rough. All the methods share these terms, and the spin–orbit shift.", "charges_and_bond_orders": "Intrinsic charges and spin populations come from the DFT code's own form of intrinsic atomic orbitals, and bond orders are Wiberg–Mayer indices in similar orbitals.", "spin_orbit_coupling": "Only degenerate radicals' first-order lowering is counted, from their PBE0 orbitals, or for a free atom from the DFT code's built-in PBE atom."}, "check_against_measurements": "This reaction counts as unchecked, as the check had too few cases like it. On 30 measured exchange enthalpies (nearly all the mean, per ligand, of replacing all of a centre's halides, methyls or hydrides with HF or water), ωB97M-V is off by a mean of 5 kJ/mol (11%), and passes the marks that were set beforehand.", "check_of_the_search": "Of 139 random reactions that were searched again, with 2.5 times the effort and other random starts, 0 of 263 species and 2 of 32 saddles came out over 4 kJ/mol lower. The largest fall in a barrier was 41 kJ/mol (13%). The reaction enthalpies moved by a mean of 0.1 kJ/mol (0.04%). That leaves out 1 whose repeat hadn't ended.", "products_less_reactants": {"enthalpy_at_298_K_kJ_per_mol": {"ωB97M-V": -75.8, "PBE0-D3(BJ)": -72.8, "r²SCAN-D4": -81.2, "ωB97M(2)": -77.7, "CCSD(T)": -71.9}, "agreement": "The 5 values agree on its sign. They span 9 kJ/mol, or 12% of ωB97M-V's.", "its_parts_kJ_per_mol": {"ωB97M-V electronic energy": -78.0, "spin–orbit shift": 0.0, "PBE0-D3(BJ) zero-point energy": 4.8, "heating to 298 K": -2.5}, "PBE0-D3(BJ)_entropy_at_298_K_J_per_mol_K": 7, "ωB97M-V_Gibbs_energy_at_1_bar_kJ_per_mol": {"298 K": -78, "500 K": -79, "700 K": -81}, "D3(BJ)_dispersion's_part_of_PBE0's_value_kJ_per_mol": 3.2}, "barrier": {"path": "One step, in the reactant's spin, in which one molecule of the co-reactant binds to the centre, and passes a hydrogen to the leaving ligand's donor atom. No other mechanism was searched, and one may be faster. Any complex of the two reactants isn't calculated here. Where a Lewis acid meets a base such as NH3 or H2O, the barrier from their complex can be higher by 100 kJ/mol or more.", "search": "It's the lowest found in 24 tries with the learned potential OrbMol-v2, refined in PBE0-D3(BJ). Only the potential's own saddle, which lies close by, was followed downhill to both sides.", "check_against_measurements": "This kind of step is unchecked, as the check had no such case. A check on 9 measured activation energies (of β-hydride elimination from alkyls of B, Al and Ga, and of the decay of SiH4, Si2H6 and GeH4) missed its marks, as only 5 gave a saddle in PBE0. With ωB97M-V added for such saddles, 9 of the same cases give one, and ωB97M-V is off by a mean of 10 kJ/mol (6.3%), and most on Si2H6, whose saddle lies under its products. Its changes between like molecules are 83% off, and too few are clear for a verdict.", "from_the_separate_reactants_to_the_saddle_without_tunnelling": {"enthalpy_at_298_K_kJ_per_mol": {"ωB97M-V": 74.2, "PBE0-D3(BJ)": 65.6, "r²SCAN-D4": 57.5, "ωB97M(2)": 77.1, "CCSD(T)": 73.3}, "agreement": "The 5 values agree on its sign. They span 20 kJ/mol, or 26% of ωB97M-V's.", "its_parts_kJ_per_mol": {"ωB97M-V electronic energy": 83.2, "spin–orbit shift": 0.0, "PBE0-D3(BJ) zero-point energy": -4.7, "heating to 298 K": -4.2}, "PBE0-D3(BJ)_entropy_at_298_K_J_per_mol_K": -144, "ωB97M-V_Gibbs_energy_at_1_bar_kJ_per_mol": {"298 K": 117, "500 K": 147, "700 K": 177}, "D3(BJ)_dispersion's_part_of_PBE0's_value_kJ_per_mol": -7.2}, "saddle_in_PBE0-D3(BJ)": {"imaginary_wavenumber_cm⁻¹": 1351, "breaking": [{"bond": "O–H", "length_Å": 1.225, "order": 0.41}, {"bond": "Zn–C", "length_Å": 2.193, "order": 0.17}], "forming": [{"bond": "C–H", "length_Å": 1.436, "order": 0.45}, {"bond": "Zn–O", "length_Å": 2.018, "order": 0.19}], "moving_hydrogen's_intrinsic_charge_e": 0.27, "centre's_intrinsic_charge_e": 1.29, "atoms_Å": "Zn 0.000 0.000 0.000; C 0.300 -0.561 -2.996; C -0.414 0.452 -2.105; H -0.202 -0.705 -3.957; H 1.323 -0.243 -3.207; H 0.368 -1.545 -2.524; H -1.444 0.127 -1.897; H -0.563 1.395 -2.647; C -1.518 -2.323 0.946; C -0.506 -1.267 1.379; H -1.144 -2.932 0.120; H -1.766 -3.009 1.763; H -2.456 -1.875 0.610; H -0.891 -0.696 2.229; H 0.413 -1.743 1.737; O 1.252 1.536 -0.381; H 0.478 1.209 -1.273; H 1.113 2.409 -0.007"}}, "rates": {"method": "Transition-state theory for this one path, with no tunnelling or recrossing, for a free precursor molecule in 100 Pa of the co-reactant. It's capped where the step or its reverse would outrun the collisions of hard spheres 5 Å across. Where the two bind by over about 90 kJ/mol, most of the precursor can be held as their complex, and reacts more slowly than this. It's the forward rate alone, in the high-pressure limit, so a small molecule at a reactor's pressure can be far slower, and a surface far faster. The rates aren't checked against measurements, and an error of 10 kJ/mol changes one 8-fold at 300 °C. The methods share their entropies, whose error can be tenfold too, and isn't in the spread.", "200 °C": {"log10_of_the_rate_per_s": {"ωB97M-V": -5.8, "PBE0-D3(BJ)": -4.9, "r²SCAN-D4": -4.0, "ωB97M(2)": -6.2, "CCSD(T)": -5.7}, "spread_across_methods_in_powers_of_ten": 2.2, "in_ωB97M-V": {"set_by": "the saddle", "ΔH_kJ_per_mol": 75, "log10_of_the_prefactor_of_exp(−ΔH/RT)_per_s": 2.4}}, "300 °C": {"log10_of_the_rate_per_s": {"ωB97M-V": -4.4, "PBE0-D3(BJ)": -3.6, "r²SCAN-D4": -2.8, "ωB97M(2)": -4.6, "CCSD(T)": -4.3}, "spread_across_methods_in_powers_of_ten": 1.8, "in_ωB97M-V": {"set_by": "the saddle", "ΔH_kJ_per_mol": 76, "log10_of_the_prefactor_of_exp(−ΔH/RT)_per_s": 2.5}}, "400 °C": {"log10_of_the_rate_per_s": {"ωB97M-V": -3.3, "PBE0-D3(BJ)": -2.6, "r²SCAN-D4": -2.0, "ωB97M(2)": -3.5, "CCSD(T)": -3.2}, "spread_across_methods_in_powers_of_ten": 1.5, "in_ωB97M-V": {"set_by": "the saddle", "ΔH_kJ_per_mol": 76, "log10_of_the_prefactor_of_exp(−ΔH/RT)_per_s": 2.6}}}, "species": [{"species": "ZnEt2", "name": "diethylzinc (DEZ)", "formula": "C4H10Zn", "spin": "singlet", "starts_relaxed": {"by the learned potential": 32, "by DFT, until clearly higher": 2}, "in_PBE0-D3(BJ)": {"bonds_to_the_centre": [{"ligand": "Et", "count": 2, "distances_Å": {"Zn–C": 1.941}, "bond_order": 0.54, "relaxed_force_constant_N_per_m": 216, "ligand's_intrinsic_charge_e": -0.57}], "angles_degrees": {"C–Zn–C": [179]}, "centre's_charge_e": {"intrinsic": 1.14, "Bader": 0.8}, "dipole_moment_D": 0.19, "highest_filled_level_eV": -6.54, "orbital_gap_eV": 6.18, "zero_point_energy_kJ_per_mol": 337.9, "entropy_at_298_K_J_per_mol_K": 377, "strongest_harmonic_infrared_bands_[cm⁻¹,km/mol]": [[576, 42], [637, 30], [3025, 164], [3084, 71], [3103, 85]], "atoms_Å": "Zn 0.000 0.000 0.000; C -0.057 -0.096 -2.931; C 0.087 0.854 -1.741; H -0.003 0.433 -3.888; H 0.727 -0.857 -2.943; H -1.013 -0.626 -2.916; H -0.689 1.626 -1.784; H 1.038 1.394 -1.808; C -1.222 -1.904 1.866; C -0.102 -0.873 1.731; H -1.123 -2.713 1.138; H -1.236 -2.369 2.857; H -2.208 -1.458 1.711; H -0.213 -0.099 2.498; H 0.866 -1.345 1.932"}}, {"species": "H2O", "name": "water", "formula": "H2O", "smiles": "O", "spin": "singlet"}, {"species": "ZnEt(OH)", "name": "ethyl(hydroxo)zinc", "formula": "C2H6OZn", "spin": "singlet", "starts_relaxed": {"by the learned potential": 32, "by DFT, until clearly higher": 2}, "in_PBE0-D3(BJ)": {"bonds_to_the_centre": [{"ligand": "Et", "count": 1, "distances_Å": {"Zn–C": 1.918}, "bond_order": 0.66, "relaxed_force_constant_N_per_m": 232, "ligand's_intrinsic_charge_e": -0.5}, {"ligand": "OH", "count": 1, "distances_Å": {"Zn–O": 1.771}, "bond_order": 0.43, "relaxed_force_constant_N_per_m": 346, "ligand's_intrinsic_charge_e": -0.76}], "angles_degrees": {"C–Zn–O": [176]}, "centre's_charge_e": {"intrinsic": 1.26, "Bader": 0.97}, "dipole_moment_D": 1.94, "highest_filled_level_eV": -7.69, "orbital_gap_eV": 7.08, "zero_point_energy_kJ_per_mol": 203.2, "entropy_at_298_K_J_per_mol_K": 344, "strongest_harmonic_infrared_bands_[cm⁻¹,km/mol]": [[696, 142], [734, 33], [3034, 47], [3116, 34], [3932, 48]], "atoms_Å": "Zn 0.000 0.000 0.000; C -1.182 1.235 -2.361; C 0.145 0.952 -1.659; H -1.716 0.316 -2.610; H -1.851 1.837 -1.743; H -1.028 1.781 -3.296; H 0.674 1.889 -1.457; H 0.804 0.373 -2.312; O -0.219 -0.956 1.475; H 0.323 -0.718 2.225"}}, {"species": "C2H6", "name": "ethane", "formula": "C2H6", "smiles": "CC", "spin": "singlet"}], "run_times": ["search over shapes, conformers and spins, with the learned potential OrbMol-v2, 4 runs (3 to 15 atoms): 12 to 54 s each on 4 vCPUs (AMD EPYC, Intel Xeon).", "PBE0-D3(BJ) relaxations and vibrations, in the DFT code, 4 runs (3 to 15 atoms): 7 to 100 s each on 4 vCPUs (AMD EPYC).", "single points in four functionals, with PBE0's charges and bond orders, in the DFT code, 4 runs (3 to 15 atoms): 13 to 84 s each on 4 vCPUs (AMD EPYC).", "CCSD(T) in a triple-zeta basis, and MP2 in a quadruple-zeta one, in the DFT code, 2 runs (15 to 18 atoms): 62 to 201 s each on 16 vCPUs (AMD EPYC).", "CCSD(T) in a triple-zeta basis, and MP2 in a quadruple-zeta one, in the DFT code, 2 runs (3 to 8 atoms): 3 to 8 s each on 4 vCPUs (AMD EPYC).", "CCSD(T) in a triple-zeta basis, and MP2 in a quadruple-zeta one, in the DFT code (10 atoms): 36 s on 8 vCPUs (AMD EPYC).", "search for the saddle point, with the learned potential OrbMol-v2 (18 atoms): 280 s on 4 vCPUs (AMD EPYC).", "PBE0-D3(BJ) saddle search and vibrations, in the DFT code (18 atoms): 46 s on 8 vCPUs (AMD EPYC).", "single points in four functionals, with PBE0's charges and bond orders, in the DFT code (18 atoms): 53 s on 8 vCPUs (AMD EPYC)."]}